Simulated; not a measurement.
{"formula": "TlMn2O4", "space_group": "C2/c", "property": "electric field gradients and quadrupole couplings", "method": {"name": "r²SCAN+U (U = 1.7 eV on Mn)", "program": "dft", "known_error": "In our tests on 74 crystals, none a known magnet or with a U, 83 quadrupole couplings lay typically 10% from the measured ones, but small ones can be far off, and in four salts with nearly degenerate d orbitals Fe's Mössbauer splittings were mostly 1.6 to 3 times too large."}, "notes": ["The gradients are for atoms at rest. Vzz is the tensor's principal value of largest size. A coupling is the size of eQVzz/h, for the isotope's tabulated quadrupole moment Q (Stone, IAEA, INDC(NDS)-0833, 2021). A site's number counts its element's sites in the structure's order.", "Spin–orbit coupling is left out, which can move the gradients at and beside Tl. In our tests it moved some heavy elements' by next to nothing, and Bi's in Bi₂Se₃ by over half.", "We haven't compared a gradient at Tl with measurement, so the known error doesn't cover it.", "The remaining notes are on the crystal's structure and ground state.", "r²SCAN+U can choose the wrong magnetic order, or give one to a crystal that really has none."], "caution": "Some of these results are doubtful; see the notes after them.", "structure": {"cell": {"a": 8.646, "b": 8.816, "c": 6.291, "beta": 132.01}, "sites": [["Tl", "4e", 0, 0.388, 0.25], ["Mn", "4a", 0, 0, 0], ["Mn", "4c", 0.25, 0.25, 0], ["O", "8f", 0.0204, 0.241, 0.9907], ["O", "8f", 0.2221, 0.0295, 0.9611]], "relaxed_in": "r²SCAN+U (U = 1.7 eV on Mn)", "starting_structure": "a calculated one from the Alexandria database"}, "values": {"sites": {"Tl": {"Vzz_1e21_V_per_m2": 3.09, "asymmetry": 0.3}, "Mn1": {"Vzz_1e21_V_per_m2": -2.73, "asymmetry": 0.52, "Vzz_axis": "at 38° to its shortest bond (to O)", "isotope": "55Mn", "quadrupole_coupling_size_MHz": 21.8, "highest_NQR_line_MHz": 6.24}, "Mn2": {"Vzz_1e21_V_per_m2": -0.96, "asymmetry": 0.02, "Vzz_axis": "at 45° to its shortest bond (to O)", "isotope": "55Mn", "quadrupole_coupling_size_MHz": 7.63, "highest_NQR_line_MHz": 2.29}, "O1": {"Vzz_1e21_V_per_m2": 7.01, "asymmetry": 0.74, "isotope": "17O", "quadrupole_coupling_size_MHz": 4.34, "highest_NQR_line_MHz": 1.2}, "O2": {"Vzz_1e21_V_per_m2": 6.25, "asymmetry": 0.73, "isotope": "17O", "quadrupole_coupling_size_MHz": 3.87, "highest_NQR_line_MHz": 1.07}}}, "ground_state": {"method": "r²SCAN+U", "program": "dft", "energy_above_hull_meV_per_atom": 84, "magnetic_order": "antiferromagnetic", "kind_of_order_is_decided_in_this_method": false}, "notes_on_the_results": {"notes": ["By Löwdin's projections, Mn1's d orbitals hold 5.17 electrons, and dxy + dx²−y² − (dxz + dyz)/2 − dz² is +0.01, with z along the axis of Vzz; Mn2's d orbitals hold 5.03 electrons, and dxy + dx²−y² − (dxz + dyz)/2 − dz² is +0.10, with z along the axis of Vzz. These counts move charge from anions to cations, so they compare only between sites with like neighbours, and to about 0.03 electron. A positive imbalance makes Vzz more positive, but uneven p orbitals, which aren't counted, often outweigh it.", "At Tl, O1 and O2, a coarser mesh of k-points may change the gradient by up to a quarter, or by 0.04 × 10²¹ V/m² where it is small.", "The gradients are those of the magnetic state, whose order, uneven filling of the orbitals or slight distortion can give a site a gradient or an asymmetry that the structure's symmetry forbids. Where it makes a site's atoms differ, the largest is given. Vzz runs from +2.92 to +3.09 at Tl and from +6.01 to +6.25 at O2. An NQR line leaves out the hyperfine field of that order, which would split it.", "The remaining notes are on the crystal's structure and ground state.", "Another structure of this formula, one built by analogy with a form of BaMn₂O₄, in space group P2_1/m, lies 73 meV per atom below the crystal.", "In its magnetic order, a distortion shifts atoms by up to 0.01 Å, which is averaged out in the structure that is given.", "The electrons with a U may settle in several states, and this is the lowest that a search found in this cell.", "The crystal comes out as a metal with its U, which suits insulators: a U favours moments, and an order of charges or orbitals that would open a gap can be missed."]}, "run_times": {"this_property": ["r²SCAN+U single point with electric field gradients, 2 runs (28 atoms, spin-polarised): 1.7 min (150 k-points) and 1.8 min (300 k-points) on 16 vCPUs (Intel Xeon).", "r²SCAN+U single point (28 atoms, 256 k-points, spin-polarised): 3.0 min on 16 vCPUs (Intel Xeon).", "Together these used 1.7 vCPU-hours."]}}